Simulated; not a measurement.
{"formula": "Ba2ZrW2N6", "space_group": "R-3m", "property": "band gap under pressure", "method": {"name": "r²SCAN, from cells of slightly less and more volume with the shape and atoms relaxed, at 0 K", "program": "dft", "known_error": "In our tests of r²SCAN on nine mostly stiff crystals without moments, the gap's dE/d ln V was on average 1.0 eV from the measured one and its dE/dP 7 meV per GPa, though a soft crystal's error per GPa can be many times that."}, "notes": ["The slopes leave out spin–orbit coupling, which can change them.", "The remaining notes are on the crystal's structure and ground state.", "The gap in r²SCAN is typically 20 to 30% too narrow, by our tests."], "caution": "Some of these results are doubtful; see the notes after them.", "structure": {"cell": {"a": 6.132, "c": 18.207}, "sites": [["Ba", "6c", 0, 0, 0.2268], ["Zr", "3a", 0, 0, 0], ["W", "6c", 0, 0, 0.4266], ["N", "18h", 0.1653, 0.8347, 0.0726]], "relaxed_in": "r²SCAN", "starting_structure": "a calculated one from the Alexandria database"}, "values": {"gap_slope_with_pressure_meV_per_GPa": null, "gap_slope_with_log_volume_eV": null, "least_direct_gap_slope_with_log_volume_eV": null, "hydrostatic_bulk_modulus_GPa": 71.4}, "ground_state": {"method": "r²SCAN", "program": "dft", "energy_above_hull_meV_per_atom": 39, "band_gap_eV": 1.15, "band_gap_with_spin_orbit_eV": 1.14, "magnetic_order": "none"}, "notes_on_the_results": {"notes": ["With 2% less and more volume (steps of 0.02 in ln V), and the shape and atoms relaxed, the pressure changes by +1.65 and −1.20 GPa, which is a bulk modulus of 71.4 GPa. Each 1% of volume changes a by 0.12% and c by 0.76%.", "The r²SCAN gap changes by −52 meV when squeezed and by +74 meV when stretched. Those make no single slope. The squeezed side alone gives a dE/d ln V of 2.58 eV and the stretched side 3.71, and neither counts as a result.", "The least direct gap changes by −49 meV when squeezed and by +58 meV when stretched. Those make no single slope. The squeezed side alone gives a dE/d ln V of 2.47 eV and the stretched side 2.91, and neither counts as a result.", "A small strain leads to a lower energy, so the structure may be unstable, and these results are for it with its symmetry kept."]}, "run_times": {"this_property": ["r²SCAN relaxation in a fixed cell, 7 runs (11 atoms, 200 k-points): from 8 s (4 steps) to 11 s (6 steps) on 16 vCPUs (AMD EPYC), summing to 65 s.", "r²SCAN single point with band energies, 3 runs (11 atoms, 4×4×4 k-mesh): from 10 s (bands at 26 k-points) to 11 s (bands at 28 k-points) on 4 vCPUs (AMD EPYC), summing to 32 s.", "Together these used 19 vCPU-minutes."]}}